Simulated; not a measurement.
{"formula": "Cu2BeSiSe4", "space_group": "I-42m", "property": "piezoelectric response", "method": {"name": "r²SCAN, from the Berry phases and stresses of strained cells, the Born charges and the vibrations at Γ, at 0 K", "program": "dft", "known_error": "In our tests of r²SCAN on three crystals like wurtzite, d₃₃ was 2 to 20% from the measured one, and a soft crystal's coefficients, or those whose electrons' and atoms' parts largely cancel, can be much further off."}, "notes": ["The coefficients are the independent ones of one domain, in Voigt's notation, with x along a and y in the plane of a and b. e is for a held strain, and d for a free crystal.", "The remaining notes are on the crystal's structure and ground state.", "Another structure of this formula, one from our own calculations in space group I-4, lies 34 meV per atom below the crystal.", "r²SCAN puts Cu's and Ag's filled d levels too high, so such a compound's gap is typically 0.6 to 1.1 eV too narrow, and can close."], "caution": "Some of these results are doubtful; see the notes after them.", "structure": {"cell": {"a": 5.312, "c": 11.176}, "sites": [["Cu", "4d", 0, 0.5, 0.25], ["Be", "2a", 0, 0, 0], ["Si", "2b", 0, 0, 0.5], ["Se", "8i", 0.247, 0.247, 0.1187]], "relaxed_in": "r²SCAN", "starting_structure": "a calculated one, made by putting other elements into a structure from the Materials Project or the Crystallography Open Database and relaxing it with the learned potential PET-OMat"}, "values": {"largest_longitudinal_e_C_per_m2": 0.14, "largest_longitudinal_d_pC_per_N": 1.4, "largest_shear_d_pC_per_N": 3.3, "size_of_hydrostatic_d_pC_per_N": 0.0, "largest_longitudinal_g_mV_m_per_N": 16.5, "largest_thickness_coupling_k2_percent": 0.2, "largest_shear_thickness_coupling_k2_percent": 0.6, "largest_clamped_film_e31f_C_per_m2": 0.16, "largest_harvesting_figure_GPa": 0.3, "e_C_per_m2": {"e14": -0.16, "e36": -0.04}, "d_pC_per_N": {"d14": -3.3, "d36": -0.8}, "elastic_constants_GPa": {"C11": 107, "C12": 60.3, "C13": 60.0, "C33": 112, "C44": 47.7, "C66": 48.9}}, "ground_state": {"method": "r²SCAN", "program": "dft", "energy_above_hull_meV_per_atom": 37, "magnetic_order": "none"}, "notes_on_the_results": {"notes": ["The longitudinal e is largest in size along (x, y, z) = (0.58, 0.58, 0.58), at −0.14 C/m². Of that, −0.72 comes from the electrons with the atoms held, and +0.58 from the atoms' shifts, to which the vibration at 359 cm⁻¹ (58% Si, 22% Be and 19% Se, by kinetic energy) gives +0.32.", "A plate's most nearly longitudinal thickness vibration has a coupling k² of up to 0.2%, with the plate's normal along (x, y, z) = (0.58, 0.58, 0.57). Along it, the static permittivity with the cell held is 9.9, and the stiffness against stretching is 140 GPa. A shear thickness vibration's k² is up to 0.6%, with the normal along the lattice's [110]. Its motion is along (x, y, z) = (0.00, 0.00, 1.00), with an e of 0.16 C/m² in size and a stiffness at zero field of 47.7 GPa. The static permittivity along that normal is 10.0.", "In a film that its substrate holds in the plane, the transverse coefficient e₃₁,f, which is the charge on its faces for a stretch in the plane, is up to 0.16 C/m² in size, with the film's normal along a. With that normal, e₃₁,f is −0.16 C/m² for a stretch along (x, y, z) = (0.00, 0.71, 0.71), against +0.16 for one across that. Of the −0.16, −0.67 comes from the electrons with the atoms held, and +0.51 from the atoms' shifts, to which the vibration at 359 cm⁻¹ (58% Si, 22% Be and 19% Se, by kinetic energy) gives +0.42. The harvesting figure e₃₁,f²/ε is up to 0.3 GPa, with the normal along a, where the film's relative permittivity is 10.0.", "In size, the largest longitudinal d is 1.4 pC/N, along (x, y, z) = (0.58, 0.58, 0.58). The largest voltage coefficient g of a plate with electrodes on its faces, which is d over the free crystal's permittivity, both along its normal, is 16.5 mV m/N, along (x, y, z) = (0.57, 0.57, 0.58). The largest shear coefficient of any cut is 3.3 pC/N in size, with the field along a, and the shear in the plane normal to the field. The crystal isn't polar, so an equal pressure on all sides gives no polarisation.", "The electrons' and the atoms' parts largely cancel, so e and the figures that follow from it are rough."]}, "run_times": {"this_property": ["r²SCAN DFPT Γ-point phonons, permittivity and Born charges with their ground state (8 atoms, 147 k-points, 9×9×9 k-mesh for the density and further k-points of its own for the field's response): 55 s on 16 vCPUs (AMD EPYC).", "r²SCAN single point with Berry-phase polarisation, 5 runs (8 atoms, 7×7×7 k-mesh): 38 to 87 s each on 4 vCPUs (AMD EPYC), summing to 5.2 min.", "Together these used 35 vCPU-minutes."]}}